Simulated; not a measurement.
{"material": "amorphous Sc₀.₇Al₀.₃O₁.₅ on GaN", "family": "amorphous insulators on GaN and silicon carbide", "design": {"channel": "GaN", "host": "Sc", "guest": "Al", "share": 0.3, "nitrogen": 0}, "what": "band alignment of amorphous Sc₀.₇Al₀.₃O₁.₅ on GaN(0001)", "method": "The line-up is the mean of 10 stacks in r²SCAN, and the insulator's edges are the median of 6 vibrating cells in dielectric-dependent PBE0. All were quenched with the learned potential PET-MAD. The channel's edges are HSE06's, with spin–orbit coupling. The code is our DFT code, but for the channel's lattice and spin–orbit shift and the permittivity, which are VASP's. The interfaces are abrupt, with no interlayer. A stack has a gap if r²SCAN gives it over 0.3 eV at its one k-point. The others are averaged in, and the barriers are unsound if they are the majority. The optical permittivity is from r²SCAN in VASP.", "check_against_measurements": {"summary": "Barriers for holes were compared with 18 photoemission values from three groups, mostly of simple oxides on GaN. A change of insulator within one group's values was 0.63 eV off, against 1.03 eV for predicting no change, but among the metal oxides alone it was hardly better than predicting no change. Barriers for electrons failed the same check (1.6 eV off, no better than no change), and oxynitrides, the interface's own dipole and the other properties are unchecked.", "properties": {"barrier for holes": {"bar": "missed, with an error in a change of 0.63 eV, where 0.5 was allowed and predicting no change gives 1.03", "least_change_taken_as_resolved": "0.65 eV"}}, "failed": {"barrier for electrons": "an error in a change of 1.63 eV, against a bar of 0.50 and 1.60 for predicting no change"}}, "known_limit": "Against 12 measured cases on GaN and SiC, ten of this method's conduction edges were within about 0.8 eV, as often high as low. MgO's was about 3 eV too low, and that of an oxide of Al and Ti 1.5 eV too high. So a change in the barrier for electrons between insulators was no better than predicting none.", "caveats": ["By our own rule, a cell is partly crystallised if its cations' strongest Bragg peak is over half a perfect crystal's. Glassy ones have 0.15 to 0.4 of it, and some lie between.", "The hybrid's gaps of these glasses can miss those of real films by about 2 eV either way. Silica's is 9.9 eV against a measured 8.9 (Afanas'ev and Stesmans, 2000), and MgO's barriers on GaN are 2.3 eV for holes and 0.1 for electrons, against a measured 1.2 and 2.8 (Supardan and colleagues, 2019)."], "percent_of_stacks_with_a_gap": 100.0, "channel_gap_ev": 3.154, "values": {"electron_barrier_ev": 1.896, "hole_barrier_ev": 1.247, "insulator_gap_ev": 6.297}, "standard_errors_of_sampling": {"electron_barrier_ev": 0.103, "hole_barrier_ev": 0.097, "insulator_gap_ev": 0.081}, "partly_crystallised_but_counted_with_the_rest": {"stacks": "0 of 10", "cells_of_the_glass": "0 of 6"}, "definitions": "The barrier for holes is the channel's valence edge less the insulator's, and that for electrons is the insulator's conduction edge less the channel's. By our own rule, the glass's valence edge passes over one filled level for every 20 anions, which in oxides usually puts it 0.2 to 0.7 eV under the highest, and with nitrogen can put it further. Its conduction edge passes over up to as many empty levels that are spread over fewer than ten atoms.", "run_times": ["r²SCAN and HSE06 on the channel's crystal in our DFT code (4 atoms): 11 s on 16 vCPUs (Intel Xeon).", "melt, quench and vibrations of the glass with PET-MAD, 6 runs (110 atoms): 3,512 to 3,776 s each on 4 vCPUs (AMD EPYC).", "r²SCAN relaxation of the glass in our DFT code, 6 runs (110 atoms): 151 to 468 s each on 16 vCPUs (AMD EPYC).", "levels of the glass in our DFT code, once with HSE06 and twice with dielectric-dependent PBE0, 6 runs (110 atoms): 297 to 659 s each on 16 vCPUs (AMD EPYC, Intel Xeon).", "melt and quench of the insulator on the channel with PET-MAD, 10 runs (292 atoms): 882 to 1,529 s each on 16 vCPUs (AMD EPYC, Intel Xeon).", "r²SCAN relaxation of the stack in our DFT code, 10 runs (382 atoms): 391 to 1,156 s each on 16 vCPUs (Intel Xeon)."]}